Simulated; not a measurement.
{"material": "amorphous B₂O₃ on GaN", "family": "amorphous insulators on GaN and silicon carbide", "design": {"channel": "GaN", "host": "B", "guest": null, "share": 0.2, "nitrogen": 0}, "what": "one cell of amorphous B₂O₃", "formula": "B52O78", "method": "Quenched from the melt with the learned potential PET-MAD, which also gave the vibrations, and relaxed with its cell in r²SCAN (our DFT code). The gap with vibrations is from one snapshot, so its difference from the gap at rest is noisy. A gap is at Γ. It passes over one filled level for every 20 anions, and up to as many empty ones that are spread over fewer than ten atoms. The optical permittivity is from r²SCAN in VASP.", "check_against_measurements": {"summary": "Barriers for holes were compared with 18 photoemission values from three groups, mostly of simple oxides on GaN. A change of insulator within one group's values was 0.63 eV off, against 1.03 eV for predicting no change, but among the metal oxides alone it was hardly better than predicting no change. Barriers for electrons failed the same check (1.6 eV off, no better than no change), and oxynitrides, the interface's own dipole and the other properties are unchecked.", "properties": {"barrier for holes": {"bar": "missed, with an error in a change of 0.63 eV, where 0.5 was allowed and predicting no change gives 1.03", "least_change_taken_as_resolved": "0.65 eV"}}, "failed": {"barrier for electrons": "an error in a change of 1.63 eV, against a bar of 0.50 and 1.60 for predicting no change"}}, "known_limit": "Against 12 measured cases on GaN and SiC, ten of this method's conduction edges were within about 0.8 eV, as often high as low. MgO's was about 3 eV too low, and that of an oxide of Al and Ti 1.5 eV too high. So a change in the barrier for electrons between insulators was no better than predicting none.", "caveats": ["By our own rule, a cell is partly crystallised if its cations' strongest Bragg peak is over half a perfect crystal's. Glassy ones have 0.15 to 0.4 of it, and some lie between.", "The hybrid's gaps of these glasses can miss those of real films by about 2 eV either way. Silica's is 9.9 eV against a measured 8.9 (Afanas'ev and Stesmans, 2000), and MgO's barriers on GaN are 2.3 eV for holes and 0.1 for electrons, against a measured 1.2 and 2.8 (Supardan and colleagues, 2019)."], "quench_ps": 14.7, "partly_crystallised": false, "density_g_cm3": 1.624, "optical_permittivity_zz": 1.928, "gap_ev": {"r2scan": 6.705, "hse06": 7.76, "dielectric_dependent_pbe0": 11.205, "dielectric_dependent_pbe0_with_vibrations": 10.764}, "cations": {"B": {"anions_around": 3.0, "median_bond_angstrom": 1.365}}, "largest_force_left_ev_angstrom": 0.044, "structure_from_learned_potential": {"lattice_angstrom": [[12.285, 0.0, 0.0], [0.0, 12.285, 0.0], [0.0, 0.0, 12.285]], "sites_fractional": [["B", 0.4893, 0.966, 0.0192], ["B", 0.3832, 0.2442, 0.9992], ["B", 0.6369, 0.1758, 0.6862], ["O", 0.4459, 0.4865, 0.5], ["O", 0.013, 0.3394, 0.5053], ["B", 0.0716, 0.2268, 0.1388], ["B", 0.0226, 0.896, 0.3669], ["B", 0.9731, 0.9199, 0.6112], ["O", 0.3201, 0.2731, 0.6359], ["O", 0.3763, 0.2323, 0.4583], ["O", 0.8199, 0.7759, 0.7745], ["B", 0.2068, 0.9394, 0.4275], ["O", 0.8284, 0.4801, 0.8784], ["O", 0.6313, 0.384, 0.0456], ["O", 0.5829, 0.3848, 0.5866], ["O", 0.6493, 0.5376, 0.8269], ["O", 0.5624, 0.5038, 0.185], ["B", 0.6717, 0.5608, 0.385], ["B", 0.6192, 0.8556, 0.9063], ["O", 0.8425, 0.2874, 0.4358], ["B", 0.2482, 0.2891, 0.7212], ["O", 0.8536, 0.1461, 0.967], ["O", 0.3035, 0.5087, 0.7853], ["O", 0.9767, 0.8295, 0.6744], ["O", 0.7542, 0.5574, 0.3119], ["B", 0.8081, 0.192, 0.3932], ["O", 0.8958, 0.6027, 0.1953], ["O", 0.9592, 0.9876, 0.3809], ["O", 0.6864, 0.7692, 0.9164], ["B", 0.1992, 0.481, 0.7573], ["O", 0.2002, 0.4581, 0.0778], ["O", 0.6073, 0.9114, 0.8092], ["O", 0.1974, 0.0424, 0.4748], ["B", 0.2964, 0.2672, 0.5281], ["O", 0.0766, 0.5896, 0.1474], ["O", 0.6764, 0.2232, 0.9515], ["B", 0.9004, 0.7341, 0.4154], ["O", 0.2773, 0.232, 0.2916], ["O", 0.4709, 0.6031, 0.8045], ["B", 0.9038, 0.3246, 0.5199], ["B", 0.9713, 0.5757, 0.1173], ["O", 0.5213, 0.043, 0.0928], ["B", 0.1621, 0.522, 0.1612], ["B", 0.5466, 0.3499, 0.6866], ["O", 0.1761, 0.182, 0.1233], ["O", 0.7281, 0.3775, 0.7548], ["O", 0.0697, 0.974, 0.5981], ["B", 0.794, 0.5614, 0.2093], ["B", 0.6889, 0.7577, 0.4257], ["B", 0.8838, 0.2284, 0.0362], ["O", 0.2399, 0.211, 0.7977], ["B", 0.5423, 0.5186, 0.7973], ["B", 0.9158, 0.7502, 0.7232], ["B", 0.1932, 0.5492, 0.363], ["O", 0.6274, 0.4676, 0.4242], ["B", 0.3597, 0.1934, 0.3549], ["O", 0.0913, 0.5808, 0.3927], ["O", 0.2139, 0.5166, 0.2588], ["B", 0.7746, 0.3188, 0.673], ["O", 0.3115, 0.8613, 0.6425], ["O", 0.3029, 0.0312, 0.8161], ["O", 0.7971, 0.772, 0.4063], ["O", 0.3906, 0.4562, 0.1194], ["B", 0.8842, 0.011, 0.4609], ["O", 0.289, 0.8708, 0.4512], ["B", 0.5216, 0.1508, 0.1176], ["O", 0.9888, 0.2295, 0.0701], ["B", 0.7493, 0.1413, 0.9271], ["B", 0.5256, 0.8788, 0.4624], ["O", 0.7214, 0.0536, 0.8672], ["B", 0.781, 0.7349, 0.8711], ["B", 0.0937, 0.2656, 0.5169], ["O", 0.9843, 0.7932, 0.3712], ["O", 0.6096, 0.1898, 0.1766], ["O", 0.74, 0.5217, 0.1207], ["B", 0.3824, 0.509, 0.4108], ["O", 0.7368, 0.2155, 0.655], ["O", 0.4482, 0.2279, 0.0879], ["O", 0.5643, 0.8869, 0.9967], ["O", 0.7579, 0.1977, 0.2938], ["B", 0.7365, 0.468, 0.819], ["O", 0.2801, 0.5475, 0.4334], ["O", 0.6378, 0.6589, 0.4274], ["O", 0.1796, 0.3766, 0.7254], ["O", 0.3882, 0.9651, 0.9755], ["O", 0.81, 0.3064, 0.0657], ["B", 0.328, 0.7995, 0.7332], ["B", 0.3519, 0.8502, 0.5404], ["O", 0.3888, 0.1722, 0.9149], ["O", 0.8594, 0.3599, 0.6154], ["B", 0.5119, 0.0565, 0.3586], ["B", 0.302, 0.4143, 0.0678], ["B", 0.6501, 0.0117, 0.7913], ["O", 0.3141, 0.3307, 0.9959], ["O", 0.9285, 0.6445, 0.4751], ["O", 0.6176, 0.0734, 0.3329], ["B", 0.6423, 0.4691, 0.117], ["B", 0.8695, 0.5607, 0.9443], ["O", 0.4581, 0.8168, 0.5252], ["O", 0.6234, 0.066, 0.6993], ["O", 0.3465, 0.8434, 0.8335], ["O", 0.1148, 0.5528, 0.7671], ["O", 0.1962, 0.2951, 0.4889], ["O", 0.818, 0.0976, 0.451], ["O", 0.4822, 0.9753, 0.4261], ["O", 0.0844, 0.2665, 0.2458], ["O", 0.6297, 0.8509, 0.438], ["B", 0.3115, 0.1391, 0.8425], ["B", 0.6611, 0.1518, 0.2663], ["O", 0.9548, 0.6467, 0.7253], ["O", 0.8816, 0.9501, 0.5554], ["B", 0.19, 0.2245, 0.2284], ["O", 0.4214, 0.4885, 0.3095], ["O", 0.55, 0.2404, 0.7068], ["B", 0.3632, 0.601, 0.7728], ["O", 0.0691, 0.1634, 0.5587], ["B", 0.0475, 0.5949, 0.6904], ["B", 0.7061, 0.3052, 0.0229], ["B", 0.3477, 0.9468, 0.8735], ["B", 0.1115, 0.0618, 0.5434], ["O", 0.1325, 0.9071, 0.3514], ["O", 0.843, 0.6669, 0.9333], ["O", 0.5074, 0.4187, 0.7632], ["O", 0.0763, 0.5816, 0.5838], ["O", 0.3184, 0.6895, 0.724], ["B", 0.4547, 0.4806, 0.2048], ["O", 0.4316, 0.1206, 0.3128], ["B", 0.0331, 0.603, 0.4842], ["O", 0.9464, 0.5319, 0.0186], ["B", 0.5508, 0.4491, 0.503]]}, "structure_after_r2scan": {"lattice_angstrom": [[12.49, 0.76, -0.072], [0.76, 13.108, -0.346], [-0.072, -0.346, 11.357]], "sites_fractional": [["B", 0.4507, 0.991, 0.0052], ["B", 0.3865, 0.2511, 0.9725], ["B", 0.6313, 0.1938, 0.682], ["O", 0.479, 0.536, 0.4679], ["O", 0.0386, 0.2732, 0.5342], ["B", 0.0465, 0.1983, 0.1937], ["B", 0.0573, 0.8558, 0.3775], ["B", 0.9769, 0.897, 0.6424], ["O", 0.2898, 0.3294, 0.6297], ["O", 0.3681, 0.2557, 0.4523], ["O", 0.7943, 0.7803, 0.7698], ["B", 0.2359, 0.8749, 0.4713], ["O", 0.8179, 0.4904, 0.8443], ["O", 0.6461, 0.3884, 0.0272], ["O", 0.5744, 0.3854, 0.5413], ["O", 0.6339, 0.5464, 0.8008], ["O", 0.5676, 0.5043, 0.1789], ["B", 0.7037, 0.5836, 0.4033], ["B", 0.5861, 0.8779, 0.8771], ["O", 0.8811, 0.2275, 0.4382], ["B", 0.2301, 0.3274, 0.7303], ["O", 0.8422, 0.1154, 0.0095], ["O", 0.2959, 0.5388, 0.8015], ["O", 0.9656, 0.8166, 0.7083], ["O", 0.7689, 0.5515, 0.3119], ["B", 0.8226, 0.1533, 0.3936], ["O", 0.8964, 0.5941, 0.1828], ["O", 0.0068, 0.9531, 0.4035], ["O", 0.6435, 0.7858, 0.8953], ["B", 0.1933, 0.5147, 0.7878], ["O", 0.2185, 0.4915, 0.0394], ["O", 0.6059, 0.9406, 0.7902], ["O", 0.212, 0.9705, 0.5259], ["B", 0.2902, 0.26, 0.5363], ["O", 0.0697, 0.6012, 0.1184], ["O", 0.6937, 0.2244, 0.9348], ["B", 0.917, 0.7364, 0.384], ["O", 0.2788, 0.2448, 0.267], ["O", 0.4546, 0.6185, 0.7969], ["B", 0.9291, 0.2698, 0.5336], ["B", 0.9679, 0.5819, 0.0903], ["O", 0.5141, 0.0511, 0.0716], ["B", 0.1716, 0.5558, 0.1279], ["B", 0.5421, 0.3671, 0.6517], ["O", 0.1126, 0.2655, 0.1476], ["O", 0.7143, 0.3827, 0.7327], ["O", 0.0741, 0.9339, 0.6483], ["B", 0.8009, 0.5571, 0.1996], ["B", 0.7118, 0.7731, 0.4039], ["B", 0.8669, 0.194, 0.0852], ["O", 0.2165, 0.2344, 0.7737], ["B", 0.5281, 0.5344, 0.774], ["B", 0.8961, 0.748, 0.7312], ["B", 0.2092, 0.5709, 0.3446], ["O", 0.6707, 0.5096, 0.4699], ["B", 0.3559, 0.2048, 0.3451], ["O", 0.105, 0.5791, 0.3806], ["O", 0.2315, 0.5718, 0.2275], ["B", 0.7745, 0.3052, 0.6701], ["O", 0.3821, 0.8434, 0.6949], ["O", 0.2499, 0.0629, 0.8222], ["O", 0.8139, 0.7783, 0.3652], ["O", 0.4101, 0.4654, 0.0783], ["B", 0.9134, 0.9823, 0.4655], ["O", 0.3326, 0.8203, 0.4911], ["B", 0.5227, 0.1515, 0.102], ["O", 0.9503, 0.1737, 0.1618], ["B", 0.7545, 0.1295, 0.9356], ["B", 0.5473, 0.8931, 0.4578], ["O", 0.7279, 0.0481, 0.869], ["B", 0.7422, 0.7415, 0.8595], ["B", 0.1112, 0.1888, 0.5466], ["O", 0.9995, 0.7799, 0.3362], ["O", 0.6066, 0.1753, 0.1742], ["O", 0.7426, 0.52, 0.1073], ["B", 0.3979, 0.5195, 0.391], ["O", 0.7346, 0.2126, 0.6556], ["O", 0.4607, 0.2343, 0.0605], ["O", 0.4993, 0.9045, 0.9483], ["O", 0.748, 0.1796, 0.3077], ["B", 0.7231, 0.4751, 0.7918], ["O", 0.295, 0.5591, 0.4213], ["O", 0.673, 0.6849, 0.4327], ["O", 0.1762, 0.414, 0.7789], ["O", 0.3415, 0.0123, 0.9976], ["O", 0.8071, 0.2884, 0.0859], ["B", 0.3147, 0.8165, 0.7782], ["B", 0.4069, 0.8366, 0.5786], ["O", 0.3749, 0.1774, 0.8848], ["O", 0.8716, 0.3188, 0.6257], ["B", 0.5056, 0.0593, 0.3601], ["B", 0.3166, 0.4328, 0.0351], ["B", 0.6493, 0.0298, 0.7868], ["O", 0.3192, 0.3403, 0.9735], ["O", 0.9411, 0.6599, 0.4609], ["O", 0.608, 0.0826, 0.3512], ["B", 0.6515, 0.4714, 0.1058], ["B", 0.8476, 0.5704, 0.9153], ["O", 0.5106, 0.8431, 0.5476], ["O", 0.6131, 0.0962, 0.7041], ["O", 0.2759, 0.8869, 0.8641], ["O", 0.1053, 0.587, 0.7869], ["O", 0.2169, 0.191, 0.5217], ["O", 0.8384, 0.0559, 0.4289], ["O", 0.483, 0.9769, 0.4177], ["O", 0.1139, 0.1576, 0.2837], ["O", 0.6453, 0.8634, 0.4082], ["B", 0.2805, 0.1603, 0.8271], ["B", 0.6532, 0.1438, 0.2772], ["O", 0.9323, 0.6463, 0.7193], ["O", 0.8967, 0.9335, 0.5665], ["B", 0.1803, 0.2242, 0.2371], ["O", 0.419, 0.4629, 0.2866], ["O", 0.5454, 0.2672, 0.6826], ["B", 0.3443, 0.6258, 0.7917], ["O", 0.0739, 0.1033, 0.5875], ["B", 0.0359, 0.6028, 0.6961], ["B", 0.7159, 0.3014, 0.0161], ["B", 0.2899, 0.9862, 0.8933], ["B", 0.1201, 0.0039, 0.586], ["O", 0.1657, 0.8314, 0.3951], ["O", 0.7909, 0.6651, 0.9241], ["O", 0.4973, 0.4452, 0.7265], ["O", 0.0724, 0.5733, 0.5844], ["O", 0.2863, 0.7192, 0.782], ["B", 0.4643, 0.4765, 0.1811], ["O", 0.4217, 0.1202, 0.3096], ["B", 0.0406, 0.6042, 0.4756], ["O", 0.9398, 0.5513, 0.9798], ["B", 0.5743, 0.4781, 0.4915]]}, "run_times": ["r²SCAN and HSE06 on the channel's crystal in our DFT code (4 atoms): 11 s on 16 vCPUs (Intel Xeon).", "melt, quench and vibrations of the glass with PET-MAD, 6 runs (130 atoms): 1,594 to 1,760 s each on 4 vCPUs (Intel Xeon).", "r²SCAN relaxation of the glass in our DFT code, 6 runs (130 atoms): 505 to 1,236 s each on 16 vCPUs (AMD EPYC, Intel Xeon).", "levels of the glass in our DFT code, once with HSE06 and twice with dielectric-dependent PBE0, 6 runs (130 atoms): 222 to 370 s each on 16 vCPUs (AMD EPYC, Intel Xeon).", "melt and quench of the insulator on the channel with PET-MAD, 10 runs (317 atoms): 855 to 2,147 s each on 16 vCPUs (AMD EPYC, Intel Xeon).", "r²SCAN relaxation of the stack in our DFT code, 10 runs (407 atoms): 371 to 999 s each on 16 vCPUs (AMD EPYC, Intel Xeon)."]}